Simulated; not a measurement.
{"property": "hyperfine couplings of a paramagnetic defect, as ESR and ENDOR would see them", "host": "wurtzite AlN", "formula": "AlN", "defect": "O on a site of N next to a vacancy of Al", "symbol": "O_N–v_Al", "charge": -1, "spin_S": "1/2", "method": "Every coupling is calculated by DFT, and not measured, in the plane-wave PAW program VASP 6.6.1 (a patched build), with the tensors as in Szász, Hornos, Marsman and Gali (Phys. Rev. B 88, 075202). Each is under its method's name: the screened hybrid HSE06; DD-PBE0, an unscreened hybrid with a share of 1/ε∞ = 0.236 of exact exchange (with ε∞ from r²SCAN in our DFT code); the meta-GGA r²SCAN; or the GGA PBEsol. With less exact exchange a trapped carrier tends to spread further. The cell has 160 sites, on r²SCAN's lattice from our DFT code, with the Γ point alone, a cutoff of 400 eV and the PAW files Al_GW, N and O. The starting structure and the spin came from an earlier search over sites, shapes and spins, in r²SCAN and HSE06 in our DFT code. HSE06 relaxed it at that spin, aiming at forces under 0.05 eV/Å. Each method was then made self-consistent at that one structure and spin, from HSE06's orbitals. To show the one k-point's error, which is probably smaller in the hybrids, PBEsol was also run on a 2×2×2 Monkhorst–Pack mesh. The contact term includes VASP's perturbative term for the core's polarisation at N and O, which VASP finds with a GGA's potential in every method. It leaves out the frozen core's polarisation at Al. The calculation is scalar-relativistic, with no spin–orbit coupling, and so has no g shift and no orbital term. It has no vibrations either. Nuclear spins, moments and abundances are from EasySpin's table, after Stone (IAEA INDC(NDS)-0658 and 0650).", "lab_check": "For nuclei other than transition-metal guests' own, the method passed its check against 73 measured couplings of 45 centres: HSE06's median error in a coupling's size was 7%, with 65 within 30%. DD-PBE0's was 7%, r²SCAN's 10% and PBEsol's 19%. HSE06's median error in 16 measured quadrupole couplings' sizes was 8%, and 58 of 71 centres had the point group of their source's model. Signs weren't checked, and many of the measured values were read from abstracts or from others' tables. Another 8 measured centres have no finished calculation.", "known_error": "In tests in HSE06 on a few centres, the largest coupling of the atom with the most spin changed by up to 7% in a cell twice as large (5 centres, in SiC, AlN, Si₃N₄ and HfO₂), by up to 3% with a higher cutoff and finer grids (9 centres), and by under 1% when relaxed further (10). In the first two of those tests, weaker couplings changed by up to 11% and 6%. All of those were at the Γ point. For five more centres in smaller cells of InGaZnO₄, In₂O₃ and ZnO, three of them at a mean-value point, the higher cutoff and finer grids changed none by over 4%. In narrower gaps the spin reaches further, and the errors are larger: for Se⁺ in Si, in PBEsol, 512 sites on a mesh changed the nearest Si's coupling by about 20%, and a weaker one by over a factor of two. Each PAW file was tested on a few small radicals or free ions, against all-electron X2C in PySCF in the same functional, with the coupling's operator by our own code. Each isotope below has VASP's error in a for the worst test with s-like spin, and for the worst with pure p or d spin, whose a comes from polarisation alone, where there was such a test. Those errors are percentages of the all-electron HSE06 value, and a positive one lies on the side away from zero. With p or d spin, much of r²SCAN's and PBEsol's difference from HSE06 in a is this error in the core's treatment, so b and the atoms' spins compare the functionals more fairly. The field gradients weren't tested in that way. Quadrupole couplings of B, Zn, Ga, Ge and In may be somewhat off. Searching 61 defects again, with three times the random moves, found a lower state at 7 of their 183 stable charges (4%).", "definitions": "Couplings are for H = S·A·I, with the state's whole spin S, and include the sign of the isotope's magnetic moment. The isotropic part a is the contact term. The axial part b is half of the dipolar principal value of largest size, so an axial tensor has a + 2b along its axis and a − b across it. At g = 2, 28.0 MHz splits a line by 1 mT. Vzz is the electric field gradient's principal value of largest size, and η is |Vxx − Vyy|/|Vzz|. In the methods other than HSE06, b and Vzz are from the principal values whose axes lie nearest to HSE06's. An atom's spin is the net spin, in electrons, of all the space that is nearer to it than to any other atom, so a vacancy's is shared among its neighbours. The parts by angular momentum are those within its PAW sphere, which misses much of a diffuse orbital and can take in some of a neighbour's. Places are in Å from the defect's middle. They and the axes are in the Cartesian frame of the primitive cell below. A small v is a vacancy.", "notes": ["The quadrupole coupling of Al may be somewhat too small, through its PAW file."], "structure_in_HSE06": {"in_words": "One O lies 0.30 Å from a 4-fold site of N, with 3 Al at 1.81 to 1.82 Å. A 4-fold site of Al is empty, 2.19 Å from the O.", "atoms_as_element_x_y_z_spin": ["O 0.00 1.04 -0.35 0.00", "Al -1.55 1.68 0.35 0.00", "Al 1.56 1.66 0.34 0.00", "Al 0.01 0.76 -2.15 0.00", "N 1.69 -2.02 -0.29 0.05", "N -1.76 -2.06 -0.32 0.81", "N -0.02 -1.04 2.50 0.03"]}, "spin_on_all_atoms_by_element": {"HSE06": {"Al": 0.01, "N": 0.99, "O": 0.0}, "DD-PBE0": {"Al": 0.01, "N": 0.99, "O": 0.0}, "r²SCAN": {"Al": 0.0, "N": 1.0, "O": 0.0}, "PBEsol": {"Al": 0.02, "N": 0.98, "O": 0.0}, "PBEsol on the mesh": {"Al": 0.03, "N": 0.97, "O": 0.0}}, "isotopes": {"¹⁷O": {"I": "5/2", "γ/2π_MHz/T": -5.774, "Q_barn": -0.0256, "natural_abundance_percent": 0.038, "tests_on_radicals": {"with s-like spin": {"all_electron_a_in_HSE06_MHz": -275, "VASP's_error_percent": {"HSE06": 3, "r²SCAN": 15, "PBEsol": 6}}, "with pure p spin": {"all_electron_a_in_HSE06_MHz": -58.8, "VASP's_error_percent": {"HSE06": 5, "r²SCAN": 69, "PBEsol": 19}}, "VASP's_error_in_b_in_HSE06_percent": 2}}, "¹⁴N": {"I": "1", "γ/2π_MHz/T": 3.078, "Q_barn": 0.02044, "natural_abundance_percent": 99.632, "tests_on_radicals": {"with s-like spin": {"all_electron_a_in_HSE06_MHz": 127, "VASP's_error_percent": {"HSE06": 2, "r²SCAN": 13, "PBEsol": 5}}, "with pure p spin": {"all_electron_a_in_HSE06_MHz": 26.2, "VASP's_error_percent": {"HSE06": 6, "r²SCAN": 67, "PBEsol": 22}}, "VASP's_error_in_b_in_HSE06_percent": 3}}, "²⁷Al": {"I": "5/2", "γ/2π_MHz/T": 11.103, "Q_barn": 0.1466, "natural_abundance_percent": 100.0, "tests_on_radicals": {"with s-like spin": {"all_electron_a_in_HSE06_MHz": 640, "VASP's_error_percent": {"HSE06": -1, "r²SCAN": -5, "PBEsol": 0}}, "with pure p spin": {"all_electron_a_in_HSE06_MHz": -118, "VASP's_error_percent": {"HSE06": 4, "r²SCAN": 11, "PBEsol": -4}}, "VASP's_error_in_b_in_HSE06_percent": 0}}}, "about_the_shells": "No symmetry was imposed on the runs. The approximate point group has those of the crystal's operations that keep the nearby atoms within 0.07 Å (0.2 Å in a flexible network, if its bonds match), and the main spins and their couplings within 15%, in HSE06 or on a mesh if one was run. Spins and tensors are averaged over it, since the supercell and its k-point often have less symmetry than the defect. Where they split like nuclei by more than that, the group found is too low. A shell is the nuclei of one element that lie about as far from the defect's middle and whose principal values match within about 5% of the largest, by symmetry or by chance. Its values are their mean, and its place, neighbours and axis are those of one of them. Only the defect's own atoms, those with the most spin and the most strongly coupled are given, and none that lies nearly as close to the defect's image in the next cell. The values are for one frozen structure, whose spin can be gathered on fewer atoms than ESR finds. A real centre that hops or tunnels between like distortions shows their average, and one on another of the host's sites may differ.", "approximate_point_group": "C1", "shells": [{"nucleus": "¹⁷O", "count": 1, "role": "the defect's own", "place_Å": "0.00 1.04 -0.35", "from_the_nearest_atom_with_the_most_spin_Å": 3.56, "neighbours": "3 Al at 1.81 to 1.82 Å", "spin_on_each_atom": {"HSE06": 0.001, "DD-PBE0": 0.001, "r²SCAN": 0.0, "PBEsol": 0.001, "PBEsol on the mesh": 0.001}, "isotropic_a_MHz": {"HSE06": 0.69, "DD-PBE0": 0.71, "r²SCAN": 0.97, "PBEsol": 0.85, "PBEsol on the mesh": 0.86}, "core's_part_of_a_in_HSE06_MHz": 0.08, "axial_b_MHz": {"HSE06": -0.31, "DD-PBE0": -0.31, "r²SCAN": -0.24, "PBEsol": -0.13, "PBEsol on the mesh": -0.15}, "principal_values_in_HSE06_MHz": [1.01, 0.99, 0.07], "axis_of_b_in_HSE06": "0.57 0.82 0.00", "quadrupole_coupling_eQVzz/h_MHz": {"HSE06": 3.52, "DD-PBE0": 3.5, "r²SCAN": 3.37, "PBEsol": 3.33, "PBEsol on the mesh": 3.34}, "η_in_HSE06": 0.03}, {"nucleus": "¹⁴N", "count": 1, "role": "the one with the most spin in HSE06", "place_Å": "-1.76 -2.06 -0.32", "neighbours": "3 Al at 1.86 to 1.88 Å", "spin_on_each_atom": {"HSE06": 0.809, "DD-PBE0": 0.805, "r²SCAN": 0.741, "PBEsol": 0.602, "PBEsol on the mesh": 0.589}, "spin_in_its_sphere_in_HSE06": {"s": 0.02, "p": 0.507}, "isotropic_a_MHz": {"HSE06": 29.4, "DD-PBE0": 28.8, "r²SCAN": 48.7, "PBEsol": 19.0, "PBEsol on the mesh": 18.0}, "core's_part_of_a_in_HSE06_MHz": -36.3, "axial_b_MHz": {"HSE06": 36.7, "DD-PBE0": 36.5, "r²SCAN": 34.3, "PBEsol": 27.2, "PBEsol on the mesh": 26.4}, "principal_values_in_HSE06_MHz": [103, -7.28, -7.19], "axis_of_b_in_HSE06": "0.83 0.44 0.33", "quadrupole_coupling_eQVzz/h_MHz": {"HSE06": 5.37, "DD-PBE0": 5.36, "r²SCAN": 4.88, "PBEsol": 3.77, "PBEsol on the mesh": 3.65}, "η_in_HSE06": 0.03}, {"nucleus": "²⁷Al", "count": 1, "place_Å": "-3.12 -1.01 0.39", "from_the_nearest_atom_with_the_most_spin_Å": 1.86, "neighbours": "4 N at 1.86 to 1.89 Å", "spin_on_each_atom": {"HSE06": 0.001, "DD-PBE0": 0.001, "r²SCAN": -0.002, "PBEsol": 0.002, "PBEsol on the mesh": 0.002}, "spin_in_its_sphere_in_HSE06": {"s": -0.003, "p": -0.005, "d": 0.005}, "isotropic_a_MHz": {"HSE06": -29.4, "DD-PBE0": -29.2, "r²SCAN": -28.8, "PBEsol": -21.9, "PBEsol on the mesh": -20.5}, "axial_b_MHz": {"HSE06": 1.42, "DD-PBE0": 1.42, "r²SCAN": 1.13, "PBEsol": 1.12, "PBEsol on the mesh": 1.03}, "principal_values_in_HSE06_MHz": [-31.3, -30.4, -26.6], "axis_of_b_in_HSE06": "-0.53 0.70 0.48", "quadrupole_coupling_eQVzz/h_MHz": {"HSE06": 2.78, "DD-PBE0": 2.79, "r²SCAN": 2.65, "PBEsol": 2.73, "PBEsol on the mesh": 2.7}, "η_in_HSE06": 0.74}, {"nucleus": "²⁷Al", "count": 1, "place_Å": "-1.53 -3.77 0.38", "from_the_nearest_atom_with_the_most_spin_Å": 1.87, "neighbours": "4 N at 1.87 to 1.90 Å", "spin_on_each_atom": {"HSE06": 0.0, "DD-PBE0": 0.0, "r²SCAN": -0.003, "PBEsol": 0.0, "PBEsol on the mesh": 0.001}, "spin_in_its_sphere_in_HSE06": {"s": -0.003, "p": -0.005, "d": 0.004}, "isotropic_a_MHz": {"HSE06": -28.4, "DD-PBE0": -28.2, "r²SCAN": -27.7, "PBEsol": -21.0, "PBEsol on the mesh": -20.5}, "axial_b_MHz": {"HSE06": 0.99, "DD-PBE0": 0.99, "r²SCAN": 0.71, "PBEsol": 0.7, "PBEsol on the mesh": 0.71}, "principal_values_in_HSE06_MHz": [-29.6, -29.2, -26.4], "axis_of_b_in_HSE06": "-0.39 0.79 -0.48", "quadrupole_coupling_eQVzz/h_MHz": {"HSE06": 3.72, "DD-PBE0": 3.72, "r²SCAN": 3.53, "PBEsol": 3.56, "PBEsol on the mesh": 3.51}, "η_in_HSE06": 0.74}, {"nucleus": "²⁷Al", "count": 1, "place_Å": "-1.54 -1.93 -2.19", "from_the_nearest_atom_with_the_most_spin_Å": 1.88, "neighbours": "4 N at 1.87 to 1.89 Å", "spin_on_each_atom": {"HSE06": 0.003, "DD-PBE0": 0.003, "r²SCAN": 0.001, "PBEsol": 0.005, "PBEsol on the mesh": 0.005}, "spin_in_its_sphere_in_HSE06": {"s": -0.003, "p": -0.004, "d": 0.005}, "isotropic_a_MHz": {"HSE06": -25.4, "DD-PBE0": -25.1, "r²SCAN": -24.8, "PBEsol": -18.3, "PBEsol on the mesh": -17.8}, "axial_b_MHz": {"HSE06": 1.38, "DD-PBE0": 1.38, "r²SCAN": 1.14, "PBEsol": 1.07, "PBEsol on the mesh": 1.1}, "principal_values_in_HSE06_MHz": [-27.0, -26.5, -22.6], "axis_of_b_in_HSE06": "-0.47 -0.26 0.84", "quadrupole_coupling_eQVzz/h_MHz": {"HSE06": 3.65, "DD-PBE0": 3.64, "r²SCAN": 3.24, "PBEsol": 2.85, "PBEsol on the mesh": 2.83}, "η_in_HSE06": 0.96}, {"nucleus": "¹⁴N", "count": 1, "place_Å": "1.69 -2.02 -0.29", "from_the_nearest_atom_with_the_most_spin_Å": 3.45, "neighbours": "3 Al at 1.80 Å", "spin_on_each_atom": {"HSE06": 0.048, "DD-PBE0": 0.049, "r²SCAN": 0.083, "PBEsol": 0.136, "PBEsol on the mesh": 0.121}, "spin_in_its_sphere_in_HSE06": {"s": 0.002, "p": 0.034}, "isotropic_a_MHz": {"HSE06": 3.76, "DD-PBE0": 3.78, "r²SCAN": 6.85, "PBEsol": 5.44, "PBEsol on the mesh": 4.98}, "core's_part_of_a_in_HSE06_MHz": -2.44, "axial_b_MHz": {"HSE06": 2.54, "DD-PBE0": 2.62, "r²SCAN": 4.13, "PBEsol": 6.17, "PBEsol on the mesh": 5.37}, "principal_values_in_HSE06_MHz": [8.84, 1.23, 1.21], "axis_of_b_in_HSE06": "0.96 -0.23 -0.16", "quadrupole_coupling_eQVzz/h_MHz": {"HSE06": -0.34, "DD-PBE0": -0.34, "r²SCAN": -0.26, "PBEsol": 0.58, "PBEsol on the mesh": 0.43}, "η_in_HSE06": 0.56}, {"nucleus": "¹⁴N", "count": 1, "place_Å": "-4.65 -1.93 -0.24", "from_the_nearest_atom_with_the_most_spin_Å": 2.9, "neighbours": "4 Al at 1.89 to 1.90 Å", "spin_on_each_atom": {"HSE06": 0.039, "DD-PBE0": 0.04, "r²SCAN": 0.043, "PBEsol": 0.048, "PBEsol on the mesh": 0.041}, "spin_in_its_sphere_in_HSE06": {"s": 0.002, "p": 0.03}, "isotropic_a_MHz": {"HSE06": 3.63, "DD-PBE0": 3.58, "r²SCAN": 4.46, "PBEsol": 2.39, "PBEsol on the mesh": 2.6}, "core's_part_of_a_in_HSE06_MHz": -2.21, "axial_b_MHz": {"HSE06": 2.37, "DD-PBE0": 2.39, "r²SCAN": 2.59, "PBEsol": 2.67, "PBEsol on the mesh": 2.25}, "principal_values_in_HSE06_MHz": [8.37, 1.26, 1.26], "axis_of_b_in_HSE06": "1.00 -0.05 -0.03", "quadrupole_coupling_eQVzz/h_MHz": {"HSE06": -0.06, "DD-PBE0": -0.06, "r²SCAN": -0.07, "PBEsol": -0.08, "PBEsol on the mesh": -0.04}}, {"nucleus": "¹⁴N", "count": 1, "place_Å": "-3.10 -4.63 -0.24", "from_the_nearest_atom_with_the_most_spin_Å": 2.9, "neighbours": "4 Al at 1.88 to 1.90 Å", "spin_on_each_atom": {"HSE06": 0.029, "DD-PBE0": 0.029, "r²SCAN": 0.03, "PBEsol": 0.03, "PBEsol on the mesh": 0.03}, "spin_in_its_sphere_in_HSE06": {"s": 0.002, "p": 0.021}, "isotropic_a_MHz": {"HSE06": 3.32, "DD-PBE0": 3.27, "r²SCAN": 3.67, "PBEsol": 2.13, "PBEsol on the mesh": 2.34}, "core's_part_of_a_in_HSE06_MHz": -1.57, "axial_b_MHz": {"HSE06": 1.76, "DD-PBE0": 1.76, "r²SCAN": 1.81, "PBEsol": 1.67, "PBEsol on the mesh": 1.64}, "principal_values_in_HSE06_MHz": [6.83, 1.56, 1.56], "axis_of_b_in_HSE06": "0.45 0.89 -0.03", "quadrupole_coupling_eQVzz/h_MHz": {"HSE06": -0.05, "DD-PBE0": -0.05, "r²SCAN": -0.04, "PBEsol": 0.01, "PBEsol on the mesh": -0.09}}], "agreement_between_methods": {"about": "Each is against HSE06. The overlap is 1 − Σ|s − s′|/Σ(|s| + |s′|) over all atoms, and is 1 where their spins are the same. The counts and the mean are over the shells above that have a principal value of 5 MHz or more in HSE06, and the mean is of the changes' sizes, in the principal value whose axis lies nearest to that of HSE06's largest. DD-PBE0 has nearly HSE06's share of exact exchange in this host, so their agreement is little test.", "DD-PBE0": {"overlap_of_the_atoms'_spins": 1.0, "shells_with_the_same_sign_of_a": "7 of 7", "same_strongest_shell": true, "mean_change_in_the_largest_principal_value_percent": 1}, "r²SCAN": {"overlap_of_the_atoms'_spins": 0.92, "shells_with_the_same_sign_of_a": "7 of 7", "same_strongest_shell": true, "mean_change_in_the_largest_principal_value_percent": 17}, "PBEsol": {"overlap_of_the_atoms'_spins": 0.8, "shells_with_the_same_sign_of_a": "7 of 7", "same_strongest_shell": true, "mean_change_in_the_largest_principal_value_percent": 34}}, "host_crystal": {"space_group": "P6_3mc", "primitive_cell_Å": ["3.1071 0.0000 0.0000", "-1.5536 2.6908 0.0000", "0.0000 0.0000 4.9789"], "supercell_matrix": [[-4, 0, 0], [1, -2, 2], [2, 5, 0]], "nearest_image_Å": 12.4}, "run_times": ["a rough start in PBEsol or PBEsol+U, an HSE06 relaxation, and the couplings in HSE06 and then in the three other methods, and in PBEsol on a mesh, in VASP (159 atoms): 3,781 s on 16 vCPUs (AMD EPYC)."]}